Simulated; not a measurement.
{"formula": "AlOF", "space_group": "Pnma", "property": "electronic permittivity and Born charges", "method": {"name": "HSE06 perturbation theory, with the ions held, on the structure from r²SCAN", "program": "dft", "known_error": "In our tests of HSE06 on 19 crystals without moments, the electronic permittivity was typically 2% from the measured one, and at worst 35% too low."}, "notes": ["The indices and the reflectance, at normal incidence, hold well below the gap and above the vibrations, and the polarisability is by Clausius and Mossotti's relation. A single permittivity is a mean over directions, and the single index and the reflectance follow from the mean electronic permittivity. The principal indices are listed lowest first, and the birefringence is their spread.", "Tensors have x along a and y in the plane of a and b, and a Born tensor is that of the atom at its site's listed position, with a row for each direction of the field. An element's sites are numbered in the structure's order.", "The structure's stability wasn't tested in HSE06.", "The remaining notes are on the crystal's structure and ground state.", "The gap in r²SCAN is typically 20 to 30% too narrow, by our tests."], "structure": {"cell": {"a": 8.994, "b": 8.518, "c": 4.834}, "sites": [["Al", "4c", 0.0735, 0.25, 0.1205], ["Al", "8d", 0.1329, 0.573, 0.4397], ["O", "4c", 0.2644, 0.25, 0.0423], ["O", "8d", 0.0155, 0.0849, 0.3013], ["F", "4c", 0.4781, 0.25, 0.7034], ["F", "8d", 0.2472, 0.5588, 0.1272]], "relaxed_in": "r²SCAN", "starting_structure": "a calculated one from the Materials Project"}, "values": {"electronic_permittivity": 2.36, "refractive_index": 1.54, "principal_refractive_indices": [1.527, 1.54, 1.543], "birefringence": 0.016, "reflectance_below_the_gap": 0.045, "electronic_polarisability_Å3_per_formula_unit": 2.3, "electronic_permittivity_tensor": [[2.37, 0, 0], [0, 2.38, 0], [0, 0, 2.33]], "born_charges_e": [{"site": "Al1", "mean": 2.71, "tensor": [[2.74, 0, -0.09], [0, 2.67, 0], [-0.13, 0, 2.71]]}, {"site": "Al2", "mean": 2.92, "tensor": [[2.96, 0.11, -0.09], [0.1, 2.98, 0.18], [0, -0.03, 2.82]]}, {"site": "O1", "mean": -1.71, "tensor": [[-2.03, 0, 0.22], [0, -1.82, 0], [0.26, 0, -1.26]]}, {"site": "O2", "mean": -1.7, "tensor": [[-1.66, 0.09, 0.27], [0.07, -1.85, 0.38], [0.25, 0.32, -1.61]]}, {"site": "F1", "mean": -1.21, "tensor": [[-1.02, 0, 0.45], [0, -1.15, 0], [0.48, 0, -1.47]]}, {"site": "F2", "mean": -1.11, "tensor": [[-1.15, 0.15, 0.39], [0.13, -0.98, -0.2], [0.38, -0.2, -1.2]]}]}, "ground_state": {"method": "r²SCAN", "program": "dft", "energy_above_hull_meV_per_atom": 35, "magnetic_order": "none"}, "run_times": {"this_property": ["HSE06 single point (36 atoms, 12 k-points): 24 s on 16 vCPUs (Intel Xeon).", "HSE06 DFPT permittivity and Born charges with their ground state (36 atoms, 12 k-points, further k-points of its own for the field's response): 83 s on 16 vCPUs (Intel Xeon).", "Together these used 29 vCPU-minutes."]}}